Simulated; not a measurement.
{"formula": "Bi7Nb3O18", "space_group": "P1", "property": "point defect", "of": {"defect": "Cr on Nb's site", "site": ["Nb", "1a", 0.828, 0.6408, 0.7931]}, "method": {"name": "r²SCAN supercell at one k-point, searched from several starting structures in PBEsol, relaxed in VASP, given its energies by single points in our DFT code, corrected for its size, and set against HSE06's band edges", "program": "VASP 6.6.1 for the supercells' structures, with our DFT code for their energies, our DFT code for the band edges and the permittivity, and pydefect 0.10.1 for the correction", "known_error": "Twenty-nine levels of Ti to Cu, nearly all in tetrahedral semiconductors, were 0.2 eV from measured ones on average, but both in gaps of over 3.5 eV were 0.8 too high; formation energies were 0.5 eV off for Schottky and Frenkel pairs, nearly all in halides, and a like calculation of neutral oxygen vacancies was 0.8 eV off. All those tests but the oxygen vacancies' had VASP's energies for the supercells, and not our DFT code's. The cells weren't relaxed again in our DFT code, which would usually change the energies only slightly. A capture's relaxation and emission peak are more sensitive to that."}, "notes": ["Where Cr has a partly filled d or f shell, its levels are less sure, since r²SCAN misplaces such a shell."], "caution": "Some of these results are doubtful; see the notes after them.", "structure": {"cell": {"a": 6.668, "b": 7.623, "c": 16.656, "alpha": 103.24, "beta": 94.14, "gamma": 89.88}, "sites": [["Bi", "1a", 0, 0, 0], ["Bi", "1a", 0.0015, 0.4763, 0.9748], ["Bi", "1a", 0.1232, 0.5371, 0.6171], ["Bi", "1a", 0.1406, 0.034, 0.585], ["Bi", "1a", 0.2925, 0.9032, 0.7952], ["Bi", "1a", 0.3558, 0.3866, 0.7932], ["Bi", "1a", 0.4653, 0.7543, 0.0148], ["Bi", "1a", 0.4717, 0.2506, 0.0156], ["Bi", "1a", 0.6207, 0.8027, 0.6151], ["Bi", "1a", 0.6341, 0.2884, 0.5858], ["Bi", "1a", 0.6558, 0.0942, 0.1995], ["Bi", "1a", 0.7116, 0.5876, 0.1878], ["Bi", "1a", 0.9094, 0.7052, 0.4107], ["Bi", "1a", 0.9807, 0.2176, 0.4032], ["Nb", "1a", 0.1827, 0.8373, 0.1869], ["Nb", "1a", 0.1871, 0.3336, 0.1899], ["Nb", "1a", 0.4289, 0.4612, 0.4153], ["Nb", "1a", 0.4283, 0.9552, 0.409], ["Nb", "1a", 0.828, 0.6408, 0.7931], ["Nb", "1a", 0.832, 0.1337, 0.7889], ["O", "1a", 0.1171, 0.5028, 0.4337], ["O", "1a", 0.1224, 0.9274, 0.4429], ["O", "1a", 0.1278, 0.5774, 0.7581], ["O", "1a", 0.1327, 0.1736, 0.7752], ["O", "1a", 0.1322, 0.5953, 0.1989], ["O", "1a", 0.1592, 0.312, 0.0578], ["O", "1a", 0.1628, 0.7367, 0.0595], ["O", "1a", 0.2405, 0.0745, 0.1568], ["O", "1a", 0.2865, 0.8257, 0.6622], ["O", "1a", 0.3016, 0.9282, 0.2965], ["O", "1a", 0.3054, 0.9779, 0.9635], ["O", "1a", 0.3088, 0.3613, 0.2959], ["O", "1a", 0.3125, 0.4678, 0.9316], ["O", "1a", 0.3326, 0.3179, 0.644], ["O", "1a", 0.3511, 0.217, 0.4355], ["O", "1a", 0.4593, 0.9723, 0.5348], ["O", "1a", 0.4656, 0.6941, 0.39], ["O", "1a", 0.4696, 0.562, 0.5333], ["O", "1a", 0.4891, 0.3628, 0.1545], ["O", "1a", 0.4911, 0.7858, 0.1557], ["O", "1a", 0.5519, 0.0939, 0.8005], ["O", "1a", 0.5569, 0.6995, 0.7945], ["O", "1a", 0.6403, 0.0342, 0.0708], ["O", "1a", 0.6926, 1.0045, 0.3986], ["O", "1a", 0.6964, 0.3936, 0.3994], ["O", "1a", 0.7347, 0.5231, 0.0625], ["O", "1a", 0.7759, 0.1363, 0.6702], ["O", "1a", 0.7879, 0.5348, 0.6638], ["O", "1a", 0.8018, 0.4079, 0.8187], ["O", "1a", 0.8816, 0.7772, 0.5374], ["O", "1a", 0.8963, 0.8797, 0.7609], ["O", "1a", 0.9068, 0.1592, 0.9102], ["O", "1a", 0.9094, 0.8968, 0.1963], ["O", "1a", 0.9101, 0.2941, 0.2004], ["O", "1a", 0.9254, 0.7499, 0.9043], ["O", "1a", 0.9693, 0.2602, 0.5312]], "relaxed_in": "r²SCAN", "starting_structure": "a guess, made by putting other elements into another crystal's structure, and relaxing or resizing it with learned potentials"}, "values": {"host_band_gap_eV": 3.25, "stable_charges": [1, 0, -1, -2], "transition_levels": [{"charges": "+1/0", "above_valence_band_eV": 1.08, "below_conduction_band_eV": 2.18}, {"charges": "0/-1", "above_valence_band_eV": 1.41, "below_conduction_band_eV": 1.85}, {"charges": "-1/-2", "above_valence_band_eV": 1.61, "below_conduction_band_eV": 1.64}], "formation_energy_with_fermi_level_at_valence_band_top_eV": {"+1": 0.03, "0": 1.11, "-1": 2.51, "-2": 4.12}, "formation_energy_with_fermi_level_in_mid_gap_eV": 0.87, "growth_for_these_energies": {"favours_the_defect": "most", "chemical_potentials_from_elements_at_0_K_eV": {"Cr": -3.87, "Nb": -6.93}, "in_equilibrium_with": ["solid Bi₄Nb₂O₁₁ (structure by analogy)", "solid Cr₂O₃ from the Materials Project", "solid Bi₈CrO₁₅"]}, "unpaired_electrons": {"+1": 0, "0": 1, "-1": 2, "-2": 3}, "capture_of_a_carrier": {"charge_before": -1, "captures": "electron", "zero_phonon_line_eV": 1.64, "relaxation_energy_eV": null, "mean_phonon_energy_meV": null, "huang_rhys_factor": null, "classical_barrier_to_nonradiative_capture_eV": null, "emission_peak_if_radiative_eV": null, "emission_width_at_300_K_eV": null}}, "ground_state": {"method": "r²SCAN", "program": "our DFT code", "energy_above_hull_meV_per_atom": 1, "magnetic_order": "none"}, "notes_on_the_results": {"notes": ["Charges from +1 to −3 were calculated, in a supercell of 112 atoms whose images lie 10.1 Å apart. There, at one mean-value k-point, away from Γ, VASP relaxed 26 defect structures with PBEsol, and then, with r²SCAN, the best at each charge that the defect held. A relaxation stops, often at its first step in the second functional, once it is predicted to gain under 4 meV more in the first or 8 meV in the second, and that gain is counted. One that runs out of steps may have up to 50 meV left. The size correction (after Kumagai and Oba) uses a static permittivity of 44 to 188 by axis. Of three sites it is on the one that is lowest at a charge of +1, by 0.22 and 0.31 eV in PBEsol. Its other charges were started only there, and on another site its levels may differ. Of the six sites that Nb has, only three were calculated.", "Aligned by the mean electrostatic potential, HSE06's valence-band top lies 0.46 eV below r²SCAN's, and its conduction-band bottom 0.32 eV above r²SCAN's, whose gap is 2.47 eV with the supercell's settings. These values leave out spin–orbit coupling, which hardly changes the ground state's gap. Unless it is said below, a deep level stays put while those edges move, so its depth changes by that edge's shift.", "The formation energies and levels are from single points in our DFT code with r²SCAN, at the same k-point, on the structures that VASP relaxed: the perfect cell's and the defect's at charges of +1, 0, −1, −2 and −3. The elements' energies are our DFT code's too, as the chemical potentials are. The structures, the spins, the orbitals that decide which states count and the relaxation that follows a capture are VASP's. So are r²SCAN's own gap and band edges above, and the energy by which the perfect crystal traps a carrier, which therefore compares only roughly with the energies here.", "At a charge of +1, it has 6 O at 1.67 to 2.08 Å, where Nb had 6 O at 1.86 to 2.15 Å. At a charge of 0, with one unpaired electron and 80% of the atoms' spin on one Cr, it has 6 O at 1.65 to 2.11 Å, where Nb had 6 O at 1.86 to 2.15 Å. At a charge of −1, with two unpaired electrons and 88% of the atoms' spin on one Cr, it has 6 O at 1.77 to 2.09 Å, where Nb had 6 O at 1.86 to 2.15 Å. At a charge of −2, with three unpaired electrons and 94% of the atoms' spin on one Cr, it has 6 O at 1.96 to 2.07 Å, where Nb had 6 O at 1.86 to 2.15 Å.", "At a charge of −1 the defect can capture an electron from the conduction-band bottom, which frees 1.64 eV. The energy that the atoms then give to phonons is uncertain, since before they move the captured carrier may lie partly in a band, so it isn't given, and nor is what follows from it. Any error in HSE06's gap passes into these energies. Transitions within Cr's own d or f shells weren't calculated. The electron is taken from its band's edge, though by this method it first traps itself in this crystal, by perhaps 0.23 eV, which would lower the zero-phonon line by as much.", "With the Fermi level at the valence-band top, the formation energy is 10.40 eV at a charge of −3. By these runs that charge is never stable, and in a larger cell the defect may not keep it.", "O₂ is taken as no richer than at 1000 K and 1 bar, and all else is at 0 K. With the Fermi level less than 1.19 eV below the conduction-band bottom its energy is below zero, so it would form until it had pushed the Fermi level back.", "The charge −1 is stable by only 0.10 eV, which is within this method's error, so it may not be stable at all. Only the nearest neighbours are listed, so longer bonds may be left out. In such a compound of Bi and Nb, HSE06's gap may be too wide as well as too narrow, and the levels' depths err with it. The edges' error also passes into the formation energies of charged states, and of those with a shallow or localised carrier.", "The remaining notes are on the crystal's structure and ground state.", "Without spin–orbit coupling, a wide gap in r²SCAN of an oxide of Bi is typically within about 10% of the measured edge of absorption."]}, "run_times": {"this_property": ["Our DFT code, r²SCAN single point (56 atoms, 12 k-points): 19 s on 16 vCPUs (AMD EPYC).", "Our DFT code, r²SCAN single point, 6 runs (112 atoms, 1 k-point): from 2.2 min (charged cell) to 2.9 min (spin-polarised, charged cell) on 4 vCPUs (Intel Xeon), summing to 15 min.", "Our DFT code, HSE06 single point with band energies (56 atoms, 12 k-points, bands at 2 k-points): 11 min on 32 vCPUs (AMD EPYC).", "Our DFT code, r²SCAN single point with band energies (56 atoms, 32 k-points, bands at 4 k-points): 67 s on 16 vCPUs (Intel Xeon).", "Our DFT code, r²SCAN DFPT Γ-point phonons, permittivity and Born charges with their ground state (56 atoms, 24 k-points, further k-points of its own for the field's response): 92 min on 16 vCPUs (AMD EPYC).", "pydefect, finite-size charge corrections, 30 runs: 2 to 4 s each on 4 vCPUs, summing to 76 s.", "Its runs, timed or not, include those on the perfect crystal, and any on an element, but not those behind its hull of competing phases."]}}